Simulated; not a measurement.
{"formula": "FeNi6Rh", "space_group": "P-6m2", "property": "magnetic ground state among collinear orders", "method": {"name": "r²SCAN", "program": "dft", "known_error": "On metals of V to Ni other than oxides and halides in our tests, it told rightly whether a magnet has a net moment or is an antiferromagnet in 82 of 96, made strong magnets' net moments 14% too large on average, and gave moments to 13 of 22 that have no magnetic order. Its competing phases and elements may have used any of our builds. Put on one zero, their energies agreed within 0.13 meV per atom in nine of ten, but about one magnetic run in fifty ended in another state."}, "notes": ["The moments are spins alone, and a site's is that within a sphere whose radius is about 0.4 of its atom's shortest bond.", "A label such as Ni1 counts that element's sites, in the structure's order.", "Moments that are too large can reverse the polarisation's sign, as they do in iron.", "r²SCAN puts the magnetic metals Cr, Fe and Co too low in energy beside many of their compounds, so one that has been made can seem unstable, most of all where that element is among its competing phases.", "In our tests r²SCAN made most magnetic metals' net moments too large, a few by over half. A weak moment can be several times too large, and even a large one may not be real."], "caution": "Some of these results are doubtful; see the notes after them.", "structure": {"cell": {"a": 5.033, "c": 4.089}, "sites": [["Fe", "1a", 0, 0, 0], ["Ni", "3j", 0.5012, 0.4988, 0], ["Ni", "3k", 0.8302, 0.1698, 0.5], ["Rh", "1d", "1/3", "2/3", 0.5]], "relaxed_in": "r²SCAN", "starting_structure": "a calculated one from the Alexandria database"}, "values": {"magnetic_order": "ferromagnetic", "kind_of_order_is_decided_in_this_method": true, "net_moment_μB_per_formula_unit": 8.71, "magnetisation_T": 1.13, "site_moments_μB": {"Fe": 3.23, "Ni1": 0.87, "Ni2": 0.83, "Rh": 0.91}, "spin_polarisation_at_fermi_level_percent": -67, "list_of_orders": [{"order": "parallel spins", "energy_meV_per_magnetic_atom": 0}, {"order": "spins opposed in none of the Fe–Fe pairs at 4.09 Å and 1/3 at 5.03 Å", "energy_meV_per_magnetic_atom": 43}, {"order": "spins opposed in none of the Fe–Fe pairs at 4.09 Å and 2/3 at 5.03 Å", "energy_meV_per_magnetic_atom": 86}, {"order": "spins opposed in all of the Fe–Fe pairs at 4.09 Å and 2/3 at 5.03 Å", "energy_meV_per_magnetic_atom": 90}]}, "ground_state": {"method": "r²SCAN", "program": "dft", "energy_above_hull_meV_per_atom": 31}, "notes_on_the_results": {"notes": ["By their coarse meshes of k-points, the list's energies can be several meV off.", "The polarisation is averaged over about 0.1 eV, and is negative since it favours the minority spin.", "This is the lowest state found from seven collinear starts. The list's distances and energies, per Fe or Ni atom, are from rougher runs with fewer k-points, on the structure relaxed from parallel spins. With the two compared states relaxed and with the full k-points, the best other state of short period (spins opposed in none of the pairs at 4.09 Å and 2/3 at 5.03 Å) lies 83 meV per Fe or Ni atom higher. An order that turns over less often, as with two layers up and two down, or unevenly, as with one spin in four, lies closer to parallel spins, at +43 meV per Fe or Ni atom in the rougher runs, but isn't counted as the best other state. The list leaves out further states, from +100 up.", "The ground state leaves out spin–orbit coupling, which is strong on Rh, and can change or remove the moments, and with them the order and any gap."]}}